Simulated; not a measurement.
{"molecule": "CoOBr", "what": "How bromooxocobalt ionises, takes up an electron and breaks into ions, in the gas", "formula": "BrCoO", "about": "Each species is calculated as one molecule in vacuum, in its lowest form found. Molecules are chosen to fill series, and some have never been made.", "series": ["The ions of MOBr, in the gas", "The ions of Co(O)X, in the gas", "The ions of CoOBrₙ, in the gas", "Ions by the loss of O from MOBr, in the gas", "Ions by the loss of O from Co(O)X, in the gas", "Ions by the loss of O from CoOBrₙ, in the gas", "Ions by the loss of Br from MOBr, in the gas", "Ions by the loss of X from Co(O)X, in the gas"], "method": {"program": "PySCF 2.15.1, with density fitting. Our own code converges most of its orbitals, by direct minimisation, moves the atoms, and does some of its sums in a faster order.", "structures": "Relaxed in ωB97X-D3(BJ) and def2-TZVP (def2-SVP on C and H past 12 atoms), with core potentials beyond Kr, and with diffuse s and p functions for an anion. Differences of its forces gave the harmonic vibrations. Hirshfeld's charges and spins rest on spherical, spin-restricted Hartree–Fock atoms in their ground configurations, with fractional fillings.", "search": "A neutral's shapes, conformers and spins were searched with the learned potential OrbMol-v2, and then with DFT. Each ion was relaxed in its likely spins, first in def2-SVP, from the neutral's structure, from forms that the potential proposed and, with up to 8 atoms, from stretched and bent ones. It's the lowest form that any start reached, even if its bonds changed. Other isomers weren't searched for, and may lie lower.", "energies": "Differences of single points on those structures, with all electrons and scalar relativity (X2C), in x2c-TZVPPall with diffuse s, p and d functions (on H, x2c-TZVPall with a diffuse s). Each electronic state is the lowest found in ωB97X-D3(BJ), and the other methods start from it. Open shells are unrestricted, and so is a singlet where that was found to lower it. The main method is ωB97M-V, whose VV10 term is added after convergence, and B2GP-PLYP is a double hybrid. Each species has the spin that is lowest in ωB97M-V, unless all three other functionals put another lower. PBE0, and r²SCAN more so, tend to spread a hole or an extra electron too widely, which makes such ions too stable. An anion counts only if it holds its electron, in ωB97M-V and at its own structure, since the energy of one that doesn't depends on the basis.", "CCSD(T)": "On BHandHLYP's determinant of the same state, in x2c-QZVPPall with diffuse s to f functions (on H, x2c-TZVPPall with diffuse s and p). The empty orbitals are cut to the natural ones with fillings over about 10⁻⁴, and MP2 adds the rest. The valence is correlated, with the outer core of groups 1 to 12 and the filled d shell of groups 13 and 14. It isn't extrapolated to a complete basis.", "shared_terms": "Every method's value includes the same spin–orbit shift, from two-component X2C with Boettger's screening, in a split-valence basis, with 30% exact and 70% non-collinear Slater exchange, whose spin part is scaled where a transition metal's spin would otherwise change. In tests that scaling itself lowered a state by up to 0.14 eV (2% of an ionisation energy), and which states had it isn't recorded. The shift can also miss much of a degenerate level's lowering, which matters most in small radicals of heavy metals. Adiabatic values and thresholds are for 0 K, with the same unscaled zero-point energies. Vertical ones have none. An affinity is positive where the anion lies below the neutral.", "neutrals_whose_search_was_refined_in_PBE0-D3(BJ)_in_dft": ["CoBr"]}, "checks_against_measurements": ["On 24 measured vertical ionisation energies of transition metals' compounds (d⁰ and d¹⁰ halides and oxides, metallocenes and two carbonyls), ωB97M-V is off by a mean of 0.22 eV (2.3%), which passes the limit of 5% that was set beforehand, as do its trends. It had no case like this one, so this counts as unchecked.", "On 23 measured adiabatic ionisation energies of transition metals' compounds (small oxides, carbonyls, Cp compounds and three monofluorides), ωB97M-V is off by a mean of 0.22 eV (2.9%), which passes the limit of 5% that was set beforehand, as do its trends. It had no case like this one, so this counts as unchecked.", "On 36 measured adiabatic electron affinities of transition metals' compounds (mostly oxides and carbonyls, with only two halides), ωB97M-V is off by a mean of 0.20 eV (9.8%), which passes the limit of 12% that was set beforehand, as do its trends. It had no case like this one, so this counts as unchecked.", "On 14 measured vertical detachment energies (two thirds of them of metal halides' closed-shell anions), ωB97M-V is off by a mean of 0.13 eV (2.7%), but that is too few to judge. It gave no value for 1 more. Its mean signed error is -2.0%, and its largest is 0.22 eV. Its differences between related molecules are 17% off, and 5 of the 5 that are clearly not zero have the right sign. The other methods' mean errors are PBE0-D3(BJ) 11.1% on 14, r²SCAN-D4 15.0% on 14, B2GP-PLYP-D3(BJ) 5.4% on 14, CCSD(T) 1.2% on 14.", "On 16 measured thresholds of dissociative ionisation (of halomethanes, three hydrides and three carbonyls), ωB97M-V is off by a mean of 0.25 eV (2.1%), which passes the limit of 3% that was set beforehand, as do its trends. It had no case like this one, so this counts as unchecked.", "Vertical affinities and the other thresholds have no check of their own."], "check_of_the_search": "120 of these molecules, of up to 25 atoms, were drawn at random and calculated again from other starts, with twice the search. Of 63 main-group ones, 59 kept their ionisation energies and adiabatic affinity within 0.05 eV (about 0.5% of an ionisation energy), and in 1 a value changed by over 0.2 eV or only one search found the ion. Of 57 with a transition metal, 54 kept their ionisation energies and adiabatic affinity within 0.05 eV (about 0.5% of an ionisation energy), and in none a value changed by over 0.2 eV or only one search found the ion.", "check_in_a_second_code": "Psi4 1.11 repeated ωB97M-V's single points for 56 small molecules drawn at random, from its own first guess and with no search for the electronic state. Of 99 adiabatic ionisation energies and affinities, 88 agree within 0.02 eV (about 0.2% of an ionisation energy, or 1% of an affinity), and 9 differ by over 0.1 eV. In 8 of those Psi4's total energies are the higher, as they would be if it stopped in a higher state. The median difference is 0.3 meV. ", "doubts": ["Some of these results are doubtful; see the notes after them."], "ionisation": {"vertical_ionisation_energy": {"eV": {"ωB97M-V": 10.5, "PBE0-D3(BJ)": 10.5, "r²SCAN-D4": 10.36, "B2GP-PLYP-D3(BJ)": 11.33, "CCSD(T)": 10.59}, "agreement": "They agree on its sign, and span 0.97 eV (9% of ωB97M-V's).", "of_which_eV": {"spin–orbit": -0.21}}, "adiabatic_ionisation_energy": {"the_ion_is": "rearranged", "eV": {"ωB97M-V": 9.96, "PBE0-D3(BJ)": 10.14, "r²SCAN-D4": 10.6, "B2GP-PLYP-D3(BJ)": 10.59, "CCSD(T)": 10.41}, "agreement": "They agree on its sign, and span 0.64 eV (6% of ωB97M-V's).", "of_which_eV": {"zero-point": 0.01, "spin–orbit": -0.01}}, "the_ion's_relaxation_from_the_neutral's_structure_in_ωB97M-V_eV": -0.75, "the_orbital_that_is_emptied_in_ωB97M-V": {"percent_on": {"Br 4p": 91, "Co 3d": 6}, "rms_radius_Å": 1.4, "without_that_electron_it_is_a": "quartet"}, "notes": ["CoOBr⁺ has 1 new O–Br contact at a bonding distance (1.81 Å).", "A spectrum is unlikely to show the adiabatic value, since that form is so unlike the neutral, and a barrier may lie between them.", "In the search's def2-SVP, the lowest form with the neutral's bonds is a quartet 0.7 eV higher, which may not be a minimum."]}, "attachment": {"vertical_electron_affinity": {"eV": {"ωB97M-V": 2.93, "PBE0-D3(BJ)": 2.69, "r²SCAN-D4": 2.61, "B2GP-PLYP-D3(BJ)": 2.53, "CCSD(T)": 2.8}, "agreement": "They agree on its sign, and span 0.40 eV (14% of ωB97M-V's).", "of_which_eV": {"spin–orbit": 0.0}}, "adiabatic_electron_affinity": {"eV": {"ωB97M-V": 2.98, "PBE0-D3(BJ)": 2.72, "r²SCAN-D4": 2.64, "B2GP-PLYP-D3(BJ)": 2.55, "CCSD(T)": 2.84}, "agreement": "They agree on its sign, and span 0.43 eV (14% of ωB97M-V's).", "of_which_eV": {"zero-point": 0.0, "spin–orbit": 0.0}}, "anion's_vertical_detachment_energy": {"eV": {"ωB97M-V": 3.06, "PBE0-D3(BJ)": 2.81, "r²SCAN-D4": 2.73, "B2GP-PLYP-D3(BJ)": 2.62, "CCSD(T)": 2.92}, "agreement": "They agree on its sign, and span 0.44 eV (14% of ωB97M-V's).", "of_which_eV": {"spin–orbit": 0.0}}, "the_ion's_relaxation_from_the_neutral's_structure_in_ωB97M-V_eV": -0.04, "the_extra_electron's_orbital_in_the_relaxed_anion_in_ωB97M-V": {"percent_on": {"Co 3d": 57, "Co 4s": 32, "O 2p": 10}, "rms_radius_Å": 1.3, "without_that_electron_it_is_a": "quintet"}}, "breaking": {"a_threshold_is": "The least energy that an electron has to bring, for two parts at rest in their lowest forms. An ion can appear later than that, since no barrier or rate of breaking is calculated, and attachment happens only at the molecule's resonances, which aren't calculated either. A negative threshold means that the step gives out energy. To break a bond into neutrals or an ion pair, an electron usually has to excite the molecule first, which can take several eV more than the energy given. Only the breaks that are listed were calculated, and another, such as one within a ligand or the loss of H2 or HX, may need less.", "breaks": [{"parts": [{"species": "CoBr", "name": "cobalt monobromide", "spins": {"CoBr": "triplet", "CoBr⁺": "quartet", "CoBr⁻": "quartet"}, "in_ωB97M-V_eV": {"adiabatic ionisation energy": 8.64, "adiabatic electron affinity": 1.37}}, {"species": "O", "name": "oxygen atom", "spins": {"O": "triplet", "O⁺": "quartet", "O⁻": "doublet"}, "in_ωB97M-V_eV": {"adiabatic ionisation energy": 13.79, "adiabatic electron affinity": 1.47}}], "thresholds": [{"bond dissociation energy at 0 K": "CoOBr → CoBr + O", "eV": {"ωB97M-V": 3.79, "PBE0-D3(BJ)": 4.08, "r²SCAN-D4": 4.73, "B2GP-PLYP-D3(BJ)": 4.84, "CCSD(T)": 4.43}, "agreement": "They agree on its sign, and span 1.05 eV (28% of ωB97M-V's).", "of_which_eV": {"zero-point": -0.07, "spin–orbit": -0.09}}, {"dissociative ionisation": "e⁻ + CoOBr → CoBr⁺ + O + 2 e⁻", "eV": {"ωB97M-V": 12.44, "PBE0-D3(BJ)": 12.54, "r²SCAN-D4": 13.21, "B2GP-PLYP-D3(BJ)": 12.93, "CCSD(T)": 12.96}, "agreement": "They agree on its sign, and span 0.77 eV (6% of ωB97M-V's).", "of_which_eV": {"zero-point": -0.06, "spin–orbit": 0.0}, "dissociation_energy_of_CoOBr⁺_into_these_in_ωB97M-V_eV": 2.48}, {"dissociative ionisation": "e⁻ + CoOBr → CoBr + O⁺ + 2 e⁻", "eV": {"ωB97M-V": 17.58, "PBE0-D3(BJ)": 17.91, "r²SCAN-D4": 18.42, "B2GP-PLYP-D3(BJ)": 18.49, "CCSD(T)": 17.93}, "agreement": "They agree on its sign, and span 0.91 eV (5% of ωB97M-V's).", "of_which_eV": {"zero-point": -0.07, "spin–orbit": -0.09}, "dissociation_energy_of_CoOBr⁺_into_these_in_ωB97M-V_eV": 7.62}, {"dissociative attachment": "e⁻ + CoOBr → CoBr⁻ + O", "eV": {"ωB97M-V": 2.42, "PBE0-D3(BJ)": 2.6, "r²SCAN-D4": 3.14, "B2GP-PLYP-D3(BJ)": 3.07, "CCSD(T)": 2.92}, "agreement": "They agree on its sign, and span 0.72 eV (30% of ωB97M-V's).", "of_which_eV": {"zero-point": -0.07, "spin–orbit": 0.0}, "dissociation_energy_of_CoOBr⁻_into_these_in_ωB97M-V_eV": 5.4}, {"dissociative attachment": "e⁻ + CoOBr → CoBr + O⁻", "eV": {"ωB97M-V": 2.32, "PBE0-D3(BJ)": 2.71, "r²SCAN-D4": 3.24, "B2GP-PLYP-D3(BJ)": 3.46, "CCSD(T)": 3.04}, "agreement": "They agree on its sign, and span 1.14 eV (49% of ωB97M-V's).", "of_which_eV": {"zero-point": -0.07, "spin–orbit": -0.09}, "dissociation_energy_of_CoOBr⁻_into_these_in_ωB97M-V_eV": 5.3}, {"ion pair": "e⁻ + CoOBr → CoBr⁺ + O⁻ + e⁻", "eV": {"ωB97M-V": 10.97, "PBE0-D3(BJ)": 11.17, "r²SCAN-D4": 11.72, "B2GP-PLYP-D3(BJ)": 11.55, "CCSD(T)": 11.57}, "agreement": "They agree on its sign, and span 0.75 eV (7% of ωB97M-V's).", "of_which_eV": {"zero-point": -0.06, "spin–orbit": 0.0}}]}, {"parts": [{"species": "CoO", "name": "cobalt monoxide", "spins": {"CoO": "quartet", "CoO⁺": "quintet", "CoO⁻": "quintet"}, "in_ωB97M-V_eV": {"adiabatic ionisation energy": 8.7, "adiabatic electron affinity": 1.51}}, {"species": "Br", "name": "bromine atom", "spins": {"Br": "doublet", "Br⁺": "triplet", "Br⁻": "singlet"}, "in_ωB97M-V_eV": {"adiabatic ionisation energy": 11.71, "adiabatic electron affinity": 3.23}}], "thresholds": [{"bond dissociation energy at 0 K": "CoOBr → CoO + Br", "eV": {"ωB97M-V": 3.3, "PBE0-D3(BJ)": 3.57, "r²SCAN-D4": 3.69, "B2GP-PLYP-D3(BJ)": 4.16, "CCSD(T)": 3.44}, "agreement": "They agree on its sign, and span 0.86 eV (26% of ωB97M-V's).", "of_which_eV": {"zero-point": -0.03, "spin–orbit": -0.15}}, {"dissociative ionisation": "e⁻ + CoOBr → CoO⁺ + Br + 2 e⁻", "eV": {"ωB97M-V": 12.0, "PBE0-D3(BJ)": 12.16, "r²SCAN-D4": 12.35, "B2GP-PLYP-D3(BJ)": 12.23, "CCSD(T)": 12.13}, "agreement": "They agree on its sign, and span 0.35 eV (3% of ωB97M-V's).", "of_which_eV": {"zero-point": -0.04, "spin–orbit": -0.15}, "dissociation_energy_of_CoOBr⁺_into_these_in_ωB97M-V_eV": 2.04}, {"dissociative ionisation": "e⁻ + CoOBr → CoO + Br⁺ + 2 e⁻", "eV": {"ωB97M-V": 15.01, "PBE0-D3(BJ)": 15.32, "r²SCAN-D4": 15.51, "B2GP-PLYP-D3(BJ)": 15.83, "CCSD(T)": 15.11}, "agreement": "They agree on its sign, and span 0.82 eV (5% of ωB97M-V's).", "of_which_eV": {"zero-point": -0.03, "spin–orbit": -0.2}, "dissociation_energy_of_CoOBr⁺_into_these_in_ωB97M-V_eV": 5.05}, {"dissociative attachment": "e⁻ + CoOBr → CoO⁻ + Br", "eV": {"ωB97M-V": 1.79, "PBE0-D3(BJ)": 2.0, "r²SCAN-D4": 2.12, "B2GP-PLYP-D3(BJ)": 2.21, "CCSD(T)": 1.88}, "agreement": "They agree on its sign, and span 0.42 eV (23% of ωB97M-V's).", "of_which_eV": {"zero-point": -0.03, "spin–orbit": -0.15}, "dissociation_energy_of_CoOBr⁻_into_these_in_ωB97M-V_eV": 4.76}, {"dissociative attachment": "e⁻ + CoOBr → CoO + Br⁻", "eV": {"ωB97M-V": 0.07, "PBE0-D3(BJ)": 0.31, "r²SCAN-D4": 0.37, "B2GP-PLYP-D3(BJ)": 0.92, "CCSD(T)": 0.18}, "agreement": "They agree on its sign, and span 0.85 eV (1214% of ωB97M-V's).", "of_which_eV": {"zero-point": -0.03, "spin–orbit": 0.0}, "dissociation_energy_of_CoOBr⁻_into_these_in_ωB97M-V_eV": 3.05}, {"ion pair": "e⁻ + CoOBr → CoO⁺ + Br⁻ + e⁻", "eV": {"ωB97M-V": 8.77, "PBE0-D3(BJ)": 8.89, "r²SCAN-D4": 9.02, "B2GP-PLYP-D3(BJ)": 9.0, "CCSD(T)": 8.87}, "agreement": "They agree on its sign, and span 0.25 eV (3% of ωB97M-V's).", "of_which_eV": {"zero-point": -0.04, "spin–orbit": 0.0}}]}], "notes": ["In ωB97M-V the lowest dissociative ionisation here is e⁻ + CoOBr → CoO⁺ + Br + 2 e⁻, at 12.00 eV. It's the lowest in the other methods too.", "In ωB97M-V the lowest dissociative attachment here is e⁻ + CoOBr → CoO + Br⁻, at 0.07 eV. It's the lowest in the other methods too."]}, "structures": [{"species": "CoOBr", "spin": "quintet", "⟨S²⟩_in_ωB97M-V": 6.02, "spins_relaxed": ["singlet", "triplet", "quintet"], "starts_relaxed": {"by the learned potential": 26, "by DFT": 16}, "in_ωB97X-D3(BJ)": {"parts": [{"part": "Co", "count": 1, "Hirshfeld_charge_e": 0.54, "Hirshfeld_spin": 2.89}, {"part": "O", "count": 1, "distances_Å": {"Co–O": 1.617}, "Hirshfeld_charge_e": -0.29, "Hirshfeld_spin": 1.01}, {"part": "Br", "count": 1, "distances_Å": {"Co–Br": 2.267}, "Hirshfeld_charge_e": -0.25, "Hirshfeld_spin": 0.11}], "angles_degrees": {"Br–Co–O": [180]}, "zero_point_energy_eV": 0.085, "harmonic_wavenumbers_cm⁻¹": "88 91 308 885", "atoms_Å": "Co 0.000 0.000 0.000; O -1.186 0.579 0.934; Br 1.658 -0.821 -1.310"}}, {"species": "CoOBr⁺", "spin": "quartet", "⟨S²⟩_in_ωB97M-V": 3.77, "spins_relaxed": ["doublet", "quartet", "sextet"], "starts_relaxed": {"by the learned potential": 54, "by DFT": 17}, "in_ωB97X-D3(BJ)": {"parts": [{"part": "Co", "count": 1, "Hirshfeld_charge_e": 0.88, "Hirshfeld_spin": 2.55}, {"part": "O", "count": 1, "distances_Å": {"Co–O": 1.774}, "Hirshfeld_charge_e": -0.2, "Hirshfeld_spin": 0.28}, {"part": "Br", "count": 1, "distances_Å": {"Co–Br": 2.458}, "Hirshfeld_charge_e": 0.33, "Hirshfeld_spin": 0.17}], "angles_degrees": {"Br–Co–O": [47]}, "zero_point_energy_eV": 0.09, "harmonic_wavenumbers_cm⁻¹": "174 604 681", "atoms_Å": "Co 0.000 0.000 0.000; O -1.401 -0.888 -0.629; Br -0.246 -1.663 -1.794"}}, {"species": "CoOBr⁻", "spin": "quartet", "⟨S²⟩_in_ωB97M-V": 3.78, "spins_relaxed": ["doublet", "quartet", "sextet"], "starts_relaxed": {"by the learned potential": 40, "by DFT": 15}, "in_ωB97X-D3(BJ)": {"parts": [{"part": "Co", "count": 1, "Hirshfeld_charge_e": 0.02, "Hirshfeld_spin": 2.39}, {"part": "O", "count": 1, "distances_Å": {"Co–O": 1.66}, "Hirshfeld_charge_e": -0.58, "Hirshfeld_spin": 0.55}, {"part": "Br", "count": 1, "distances_Å": {"Co–Br": 2.341}, "Hirshfeld_charge_e": -0.44, "Hirshfeld_spin": 0.06}], "angles_degrees": {"Br–Co–O": [180]}, "zero_point_energy_eV": 0.085, "harmonic_wavenumbers_cm⁻¹": "117 118 246 886", "atoms_Å": "Co 0.000 0.000 0.000; O -1.295 0.682 0.782; Br 1.827 -0.961 -1.104"}}], "notes_on_the_results": {"doubts": ["ωB97M-V is 0.71 eV from CCSD(T) for e⁻ + CoOBr → CoBr + O⁻ (and over 0.35 eV for the adiabatic ionisation energy and 5 more thresholds), so the main value is unsure.", "CCSD(T) is unsure, since its triples move it by 0.71 eV for e⁻ + CoOBr → CoBr⁺ + O + 2 e⁻.", "The double hybrid lies 0.83 eV outside the other functionals' range for the vertical ionisation energy. Either side may be wrong, as where one determinant describes a species badly.", "In the reference determinant of B2GP-PLYP-D3(BJ), CoBr is a mixture of spins (⟨S²⟩ is 2.90, against 2.00 for a pure triplet), which makes B2GP-PLYP-D3(BJ) less sure.", "In B2GP-PLYP-D3(BJ), CoBr slid away from the electronic state that it started in.", "In r²SCAN-D4, CoBr⁺ slid away from the electronic state that it started in.", "The methods disagree on the spin of CoBr⁻: the doublet is lower in B2GP-PLYP-D3(BJ), by up to 0.02 eV. The relaxed CoBr⁻ is taken as the quartet in every method.", "In the reference determinant of B2GP-PLYP-D3(BJ), CoO is a mixture of spins (⟨S²⟩ is 4.24, against 3.75 for a pure quartet), which makes B2GP-PLYP-D3(BJ) less sure.", "The triplet of CoO⁻ lies too close to its quintet to be sure of its spin.", "In ωB97M-V, CoOBr⁺ at the neutral's structure is a mixture of spins (⟨S²⟩ is 4.66, against 3.75 for a pure quartet), and no energy is corrected for that."]}, "run_times": ["search over shapes, conformers and spins, with the learned potential OrbMol-v2, 2 runs (2 to 3 atoms): 11 to 16 s each on 4 vCPUs (AMD EPYC).", "ωB97X-D3(BJ) relaxations of a neutral species, with its vibrations, and its single points in four functionals and with spin–orbit coupling, and its ions at that structure, its Hartree–Fock orbitals and its dipole in small fields, in PySCF, 5 runs (1 to 3 atoms): 18 to 1,483 s each on 4 vCPUs (AMD EPYC).", "CCSD(T) in a quadruple-zeta basis, in PySCF, 12 runs (2 to 3 atoms): 39 to 373 s each on 8 vCPUs (AMD EPYC, Intel Xeon).", "search over the ions' shapes, conformers and spins, with the learned potential OrbMol-v2 (3 atoms): 33 s on 4 vCPUs (AMD EPYC).", "ωB97X-D3(BJ) relaxations of a cation, with its vibrations, and its single points in four functionals and with spin–orbit coupling, in PySCF, 5 runs (1 to 3 atoms): 7 to 608 s each on 4 vCPUs (AMD EPYC, Intel Xeon).", "ωB97X-D3(BJ) relaxations of an anion, with its vibrations, and its single points in four functionals and with spin–orbit coupling, in PySCF, 5 runs (1 to 3 atoms): 10 to 809 s each on 4 vCPUs (AMD EPYC).", "CCSD(T) in a quadruple-zeta basis, in PySCF, 6 runs (1 atoms): 5 to 16 s each on 4 vCPUs (AMD EPYC)."]}